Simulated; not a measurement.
{"formula": "RbTl2BSe3", "space_group": "P2_1/m", "property": "electric field gradients and quadrupole couplings", "method": {"name": "r²SCAN+rVV10", "program": "dft", "known_error": "In our tests on 74 crystals, 83 quadrupole couplings of various elements lay typically 10% from the measured ones, and within 25% four times in five, though small ones can be far off."}, "notes": ["The gradients are for atoms at rest. Vzz is the tensor's principal value of largest size. A coupling is the size of eQVzz/h, for the isotope's tabulated quadrupole moment Q (Stone, IAEA, INDC(NDS)-0833, 2021). A site's number counts its element's sites in the structure's order.", "Spin–orbit coupling is left out, which can move the gradients at and beside Tl. In our tests it moved some heavy elements' by next to nothing, and Bi's in Bi₂Se₃ by over half.", "We haven't compared a gradient at Tl with measurement, so the known error doesn't cover it.", "The remaining notes are on the crystal's structure and ground state.", "The gap in r²SCAN+rVV10 is typically 20 to 30% too narrow, by our tests.", "With spin–orbit coupling a gap in r²SCAN+rVV10 is usually too narrow, so it needn't be nearer the real one than the gap without."], "caution": "Some of these results are doubtful; see the notes after them.", "values": {"sites": {"Rb": {"Vzz_1e21_V_per_m2": -1.78, "asymmetry": 0.96, "isotope": "87Rb", "quadrupole_coupling_size_MHz": 5.76, "highest_NQR_line_MHz": 3.29}, "Tl": {"Vzz_1e21_V_per_m2": 10.3, "asymmetry": 0.93}, "B": {"Vzz_1e21_V_per_m2": 2.11, "asymmetry": 0.1, "Vzz_axis": "at 89° to its shortest bond (to Se)", "isotope": "11B", "quadrupole_coupling_size_MHz": 2.07, "highest_NQR_line_MHz": 1.04}, "Se1": {"Vzz_1e21_V_per_m2": 13.6, "asymmetry": 0.33}, "Se2": {"Vzz_1e21_V_per_m2": 15.5, "asymmetry": 0.9}}}, "structure": {"cell": {"a": 5.662, "b": 10.118, "c": 6.98, "beta": 95.5}, "sites": [["Rb", "2e", 0.2175, 0.25, 0.0457], ["Tl", "4f", 0.2563, 0.5464, 0.6526], ["B", "2e", 0.6051, 0.25, 0.7292], ["Se", "2e", 0.3252, 0.25, 0.5388], ["Se", "4f", 0.2671, 0.5817, 0.1732]], "relaxed_in": "r²SCAN+rVV10", "starting_structure": "a calculated one, made by putting other elements into a structure from the Materials Project or the Crystallography Open Database and relaxing it with the learned potential PET-OMat"}, "ground_state": {"method": "r²SCAN+rVV10", "program": "dft", "energy_above_hull_meV_per_atom": 5, "magnetic_order": "none"}, "notes_on_the_results": {"notes": ["By Löwdin's projections, B's p orbital along the axis of Vzz holds 0.66 electrons, and the two across it 0.84 each on average. These counts move charge from anions to cations, so they compare only between sites with like neighbours, and to about 0.03 electron. In our tests an imbalance of under 0.2 electron followed the gradient poorly.", "Where the asymmetry is near 1, Vzz's sign and axis say little."]}, "run_times": {"this_property": ["r²SCAN+rVV10 single point with electric field gradients (14 atoms, 108 k-points): 16 s on 16 vCPUs (Intel Xeon).", "r²SCAN+rVV10 single point (14 atoms, 108 k-points): 19 s on 16 vCPUs (Intel Xeon).", "Together these used 9.3 vCPU-minutes."]}}